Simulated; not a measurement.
{"property": "core-level binding energies and their shifts (XPS)", "surface": "TiN(111), with a full layer of O in the places of the next N, and H on one O in three", "series": ["Core levels after adsorption of compounds of Ta on TiN(111), with a full layer of O in the places of the next N, and H on one O in three, changing the ligands", "Core levels after adsorption of the compounds MCl5 on TiN(111), with a full layer of O in the places of the next N, and H on one O in three, changing the central atom M", "Core levels after adsorption of TaCl5 on the metals, nitrides and oxides that meet in selective deposition, changing the surface", "Core levels after adsorption of TaCl5 on TiN(111), changing how the surface is ended"], "slab": "The slab was cut from the bulk crystal, with 7 atomic layers, of which 4 are Ti. The lowest 3 are held at the bulk's places. A held layer of O covers its back. Here its cell has 48 Ti, 36 N, 24 O, 4 H, Ta and 5 Cl in all, on 0.93 nm², which makes 1.08 of the added species per nm². The full, ordered layer is an idealised ending.", "definition": "A binding energy is the energy that takes one electron out of that atom's core shell, with the other electrons relaxed and the nuclei held, as in the main line of an X-ray photoelectron spectrum (XPS). It counts from the Fermi level. For a shift from a gas, the clean face's work function is added. A shift is this line less the other, so that a positive one is a higher binding energy. Its initial-state part is the change in the depth of the shell's Kohn–Sham level without a hole, and its final-state part is the rest, which is negative where the hole is better screened. Satellites, multiplets and vibrations are left out.", "method": "Plane-wave PAW DFT in VASP 6.6.1, in r²SCAN, RPBE and PBEsol, all on that one structure, with a cutoff of 450 eV, real-space projectors, Gaussian smearing of 0.15 eV, a shifted 3×3 mesh, and the Coulomb kernel cut off across the vacuum. The PAW files are Ti_sv, N_GW, O, H, Ta_pv and Cl_GW. Each energy is the difference of two self-consistent total energies, with and without the hole (ΔSCF). The hole is spherical and has no spin, and the rest of the core is frozen. The runs have no spin. The electron goes to the Fermi level. Our own classical correction, for a charge and its mirror image with the calculated dipole, takes out the repulsion of the hole's periodic images. Charges are Bader's, from critic2, and count the hole's own. They're only a rough guide to a shift, since a hole makes its atom's basin swell, and the border between two atoms of one element moves easily. So a species' gain of Bader electrons overstates what the hole draws from the slab, most of all where its atom is bonded to the surface. A bond here is a distance within about 0.4 Å of the sum of two covalent radii.", "scale": "The calculation gives only differences, so each functional is made to match one measured line of each element, which no shift depends on: Ta 4f7/2 at 21.6 eV from the Fermi level in tantalum (as given by the X-Ray Data Booklet); Cl 2p3/2 at 207.39 eV in HCl gas (as given by Beach, 1985); Ti 2p3/2 at 453.8 eV from the Fermi level in titanium (as given by the X-Ray Data Booklet); O 1s at 539.9 eV in H2O gas (as given by Ozaki et al., 2016); N 1s at 405.52 eV in NH3 gas (as given by Jana and Herbert, 2023).", "known_errors": "Our lab check was on faces of metals, clean and with atoms or small molecules. r²SCAN missed 19 measured shifts of the substrate's own top atoms by 0.07 eV on average, or 20% of their mean size (RPBE by 0.06 eV and PBEsol by 0.06 eV), and by 0.1 at most, and had the right sign in 15 of the 15 of 0.2 eV or more. It missed 34 binding energies by 0.20 eV on average, or 0.05% (RPBE by 0.26 eV and PBEsol by 0.27 eV), and by 0.7 at most. In a change of those from one species or surface to another it missed by 0.29 eV, or 23% of the changes' mean size. That met our own marks. It had no case like this one, with such a species on this sort of substrate, so these values' errors may be larger. A transition metal's own line in a compound is less sure: r²SCAN missed 6 measured shifts of Ti, Cr, Fe and Co between gases by 0.45 eV on average, or 18% (HSE06 by 0.30 eV). The scale of Ta and Ti is set in a metallic crystal, and carries over to other materials less well. On such scales r²SCAN's binding energies of gases were off from measurements by -0.1 to +0.1 eV for Sn, -1.2 to -0.3 eV for Ti, -1.1 to -0.3 eV for Cr, +0.3 to +0.4 eV for Fe and +0.2 to +0.9 eV for Co (at most 0.3%), and no other element was tested. A distance between such a line and another element's has that error too, and shifts between like compounds should be surer. On the molecules by which we chose the PAW files, r²SCAN's shifts differed on average from those of all-electron PySCF, whose whole core relaxes, by 0.19 eV for Ta (6%; 3 molecules; 0.07 eV in the final-state part alone), 0.09 eV for Cl (3%; 7 molecules; 0.03 eV in the final-state part alone), 0.09 eV for Ti (3%; 3 molecules; 0.10 eV in the final-state part alone), 0.03 eV for O (2%; 8 molecules; 0.05 eV in the final-state part alone) and 0.04 eV for N (1%; 8 molecules; 0.02 eV in the final-state part alone). In tests on Al, Cu or Ru, a line moved by 0.02 eV on average and 0.07 at most with the holes twice as far apart, at the same coverage (6 holes, in PBEsol); by 0.01 eV on average and 0.02 at most with a finer k-mesh (6 holes, in PBEsol); by 0.04 eV on average and 0.14 at most with a cutoff of 600 eV and exact projectors (6 holes, in r²SCAN). At the top of a tall species the holes' distance moved one by 0.11 eV. No thicker slab of a metal was tested. No shift of a surface species from a free molecule was checked against measurements, and such a one also has the error of the face's vacuum level. The lines are for this coverage, and include the field of the species in the other cells. In three PBEsol tests outside metals, a quarter of the coverage moved a line by 0.14 to 0.37 eV, or 14 to 27% of the species' change to the vacuum level. A line also depends on its structure: bonds 0.02 Å shorter moved one molecule's Hf 4f by 0.22 eV.", "substrate": {"about": "Its own lines are of a hole in a supercell of 128 atoms of the bulk crystal, at the slab's calculated lattice. The scales' crystals have lattices of their own, so even a pure metal's line can differ a little from the one that sets its scale.", "binding_energy_eV": {"Ti 2p3/2": {"r²SCAN": 454.73, "RPBE": 454.75, "PBEsol": 454.76}, "N 1s": {"r²SCAN": 397.22, "RPBE": 397.22, "PBEsol": 397.43}}, "clean_face's_work_function_eV": {"r²SCAN": 3.48, "RPBE": 3.35, "PBEsol": 3.56}, "work_function_with_the_species_in_r²SCAN_eV": 4.58}, "lines": [{"line": "Ta 4f7/2", "atom": "Ta1", "which_is": "Ta in TaCl5, bonded to H and 5 Cl", "atoms_like_it_with_itself": 1, "bond_lengths_ang": {"H": [1.81], "Cl": [2.29, 2.29, 2.32, 2.32, 2.55]}, "height_over_the_clean_face's_outermost_heavy_atom_ang": 3.6, "binding_energy_eV": {"r²SCAN": 25.33, "RPBE": 25.01, "PBEsol": 24.91}, "shifts": [{"from": "free TaCl5's Ta bonded to 5 Cl", "eV": {"r²SCAN": -5.04, "RPBE": -4.94, "PBEsol": -4.78}, "initial-state_part_in_r²SCAN_eV": -1.37, "final-state_part_in_r²SCAN_eV": -3.67}], "in_r²SCAN": {"bader_charge_without_and_with_the_hole_e": [2.44, 1.94], "species'_gain_of_bader_electrons_with_the_hole": 1.14, "correction_for_the_hole's_images_already_included_eV": -0.02}}, {"line": "Cl 2p3/2", "atom": "Cl2", "which_is": "Cl in TaCl5, bonded to Ta, and to Ti of the surface", "atoms_like_it_with_itself": 1, "bond_lengths_ang": {"Ta": [2.55], "surface Ti": [2.4]}, "height_over_the_clean_face's_outermost_heavy_atom_ang": 2.9, "binding_energy_eV": {"r²SCAN": 199.58, "RPBE": 199.52, "PBEsol": 199.53}, "shifts": [{"from": "free TaCl5's Cl bonded to Ta (the mean of 5 such atoms, at 205.97 eV in r²SCAN, which lie from 205.54 to 206.26)", "eV": {"r²SCAN": -2.9, "RPBE": -2.99, "PBEsol": -2.87}, "initial-state_part_in_r²SCAN_eV": -0.9, "final-state_part_in_r²SCAN_eV": -2.0}], "in_r²SCAN": {"bader_charge_without_and_with_the_hole_e": [-0.59, 0.01], "species'_gain_of_bader_electrons_with_the_hole": 0.77, "correction_for_the_hole's_images_already_included_eV": -0.01}}, {"line": "Cl 2p3/2", "atom": "Cl3", "which_is": "Cl in TaCl5, bonded to Ta", "atoms_like_it_with_itself": 4, "bond_lengths_ang": {"Ta": [2.32]}, "height_over_the_clean_face's_outermost_heavy_atom_ang": 3.2, "binding_energy_eV": {"r²SCAN": 198.89, "RPBE": 198.88, "PBEsol": 198.89}, "shifts": [{"from": "free TaCl5's Cl bonded to Ta (the mean of 5 such atoms, at 205.97 eV in r²SCAN, which lie from 205.54 to 206.26)", "eV": {"r²SCAN": -3.6, "RPBE": -3.63, "PBEsol": -3.52}, "initial-state_part_in_r²SCAN_eV": -1.33, "final-state_part_in_r²SCAN_eV": -2.27}], "in_r²SCAN": {"bader_charge_without_and_with_the_hole_e": [-0.53, 0.03], "species'_gain_of_bader_electrons_with_the_hole": 0.86, "range_of_the_like_atoms'_initial-state_shifts_from_this_one_eV": [0.0, 0.53], "correction_for_the_hole's_images_already_included_eV": -0.01}}, {"line": "Ti 2p3/2", "atom": "Ti4", "which_is": "surface Ti bonded to 3 O and H, and to Cl of the species", "atoms_like_it_with_itself": 1, "bond_lengths_ang": {"O": [1.82, 1.82, 1.84], "H": [1.96], "species Cl": [2.4]}, "height_over_the_clean_face's_outermost_heavy_atom_ang": 0.6, "binding_energy_eV": {"r²SCAN": 455.88, "RPBE": 455.79, "PBEsol": 455.75}, "shifts": [{"from": "the substrate's own line", "eV": {"r²SCAN": 1.15, "RPBE": 1.03, "PBEsol": 1.0}, "initial-state_part_in_r²SCAN_eV": 1.28, "final-state_part_in_r²SCAN_eV": -0.13}], "in_r²SCAN": {"bader_charge_without_and_with_the_hole_e": [2.15, 1.77], "correction_for_the_hole's_images_already_included_eV": 0.0}}, {"line": "O 1s", "atom": "O5", "which_is": "surface O bonded to 3 Ti", "atoms_like_it_with_itself": 1, "bond_lengths_ang": {"Ti": [1.84, 2.03, 2.03]}, "height_over_the_clean_face's_outermost_heavy_atom_ang": 0.0, "binding_energy_eV": {"r²SCAN": 530.55, "RPBE": 530.39, "PBEsol": 530.6}, "in_r²SCAN": {"bader_charge_without_and_with_the_hole_e": [-1.21, -0.78], "correction_for_the_hole's_images_already_included_eV": 0.0}}], "agreement_of_the_functionals": {"shifts_whose_sign_they_agree_on": 4, "shifts_whose_sign_they_disagree_on": 0, "their_mean_span": "0.16 eV, or 5% of the shifts' mean size"}, "clean_face's_top_atoms'_binding_energies_in_r²SCAN_eV": ["O bonded to H and 3 Ti, 0.0 Å deep: 532.67", "Ti bonded to 3 O and 3 N, 1.1 Å deep: 455.04", "O bonded to 3 Ti, 0.1 Å deep: 530.14", "Ti bonded to 6 N, 3.6 Å deep: 454.60"], "structure": {"about": "In Å, with z along the outward normal. The atoms with lines are numbered, and the rest of the species and the slab's nearest atoms follow.", "cell_ang": [[10.347, 0.0, 0.0], [-5.174, 8.961, 0.0], [0.0, 0.0, 26.0]], "atoms": ["Ta1 0.00 0.00 0.00", "Cl2 -1.21 -2.13 -0.69", "Cl3 -2.03 1.08 -0.34", "Ti4 -0.83 -1.46 -2.96", "O5 -1.69 -2.95 -3.61", "H -0.05 -0.09 -1.80", "Cl -0.36 -0.63 2.17", "Cl 1.13 1.99 -0.11", "Cl 1.97 -1.18 -0.34", "O -1.72 -0.01 -3.61", "O 0.86 -1.50 -3.61", "Ti -3.40 -2.95 -4.71", "Ti -0.83 -4.43 -4.71", "H -4.27 -7.42 -2.64", "O -4.28 -7.43 -3.61", "N -2.56 -4.45 -5.91", "N -2.62 -1.49 -5.96", "N 0.04 -3.02 -5.96", "O 0.87 -4.46 -3.71", "O -4.28 -1.48 -3.71", "O -4.29 -4.46 -3.72", "O -1.70 -5.96 -3.72", "H -4.26 1.46 -2.64", "H 3.41 -2.97 -2.64", "Ti -3.38 -0.07 -4.78", "Ti 1.64 -2.97 -4.78", "Ti 1.73 -0.05 -4.76", "Ti -0.89 1.47 -4.76", "Ti -1.68 -2.94 -7.07", "N 0.05 0.06 -5.94", "Ti -3.38 -5.87 -4.70"]}, "run_times": ["the ground state of a slab in VASP, in PBEsol and then RPBE and then r²SCAN (118 atoms): 3,575 s on 16 vCPUs (AMD EPYC).", "a core hole of a slab in VASP, in PBEsol and then RPBE and then r²SCAN, 5 runs (118 atoms): 2,556 to 8,306 s each on 16 vCPUs (AMD EPYC, Intel Xeon)."]}